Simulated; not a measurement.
{"formula": "V6RhSi", "space_group": "Pm-3", "property": "optical response and colour of a metal", "method": {"name": "r²SCAN", "program": "dft", "known_error": "In our tests on 21 metals, its reflectance near 633 nm missed the measured one by 4 percentage points in the median, but by 19 to 28 in copper, TiN and AuAl₂, and in an earlier test by 38 in VN."}, "notes": ["The spectrum is that of independent particles, without local fields or spin–orbit coupling. The free electrons' damping isn't calculated, but taken as 0.1 eV. The transitions between bands are smeared by 0.1 eV, and their lifetimes, which would smooth peaks and dips, are left out.", "A reflectance is a flat surface's at normal incidence, and the colour is that of its mirror reflection in daylight. They and ε are means over polarisations. The film is free-standing and has that mean ε, and the sunlight is AM1.5G. The sphere is far smaller than the wavelength, and a value for a range is a mean over photon energy.", "The lowest plasmon is taken as the first energy at which ε₁ rises through zero with an ε₂ under 2, or under 5 if that zero is sharp. The strongest peak of energy loss can lie far higher. Over 8 eV ε₁ often grazes zero, so the plasmon can be many eV wide, and another zero could have counted. Its energy hasn't been tested against measurement."], "values": {"unscreened_plasma_energy_of_free_electrons_eV": 3.05, "lowest_plasmon_eV": 17.6, "interband_onset_eV": null, "reflectance_percent": {"450 nm": 61, "550 nm": 67, "633 nm": 69, "650 nm": 70}, "permittivity_at_633_nm": {"ε1": -13, "ε2": 35}, "interband_ε2": {"0.5 eV": 90, "0.75 eV": 55, "1 eV": 58, "1.25 eV": 65, "1.5 eV": 62, "2 eV": 33, "3 eV": 19, "5 eV": 10}, "plasmonic_quality_−ε1/ε2_at_633_nm": 0.36, "colour_CIELAB": {"L*": 85, "a*": -1, "b*": 5, "C*": 5}, "sunlight_absorbed_by_an_opaque_piece_percent": 33, "daylight_through_a_10_nm_film_percent": 13, "absorption_of_a_small_sphere_in_water_um2_per_um3": {"400 to 700 nm": 11, "700 to 1350 nm": 2.4}, "mean_interband_ε2_from_800_to_2500_nm": 63}, "structure": {"cell": {"a": 4.713}, "sites": [["V", "6f", 0.2517, 0, 0.5], ["Rh", "1a", 0, 0, 0], ["Si", "1b", 0.5, 0.5, 0.5]], "relaxed_in": "r²SCAN", "starting_structure": "a calculated one, made by putting other elements into a structure from the Materials Project or the Crystallography Open Database and relaxing it with the learned potential PET-OMat"}, "ground_state": {"method": "r²SCAN", "program": "dft", "energy_above_hull_meV_per_atom": 23, "magnetic_order": "none"}, "notes_on_the_results": {"notes": ["The mean ε₁ first rises through zero at 0.70 eV, but with an ε₂ of 60 that is too damped to count as a plasmon. The lowest zero that is sharp, or has little loss, is the plasmon at 17.60 eV.", "The mean ε₂ of the transitions between bands is already over 1 at 0.3 eV, the lowest energy that is looked at, so no onset is given. A clear window, in which it stays under 1 just above the plasmon, is looked for only where the plasmon lies under 5 eV.", "The absorption of a small sphere of it in water has no strong, clear peak between 0.5 and 5 eV, but rises to 53 μm² per μm³ by 5 eV. The sphere's plasmon needs ε₁ near −3.5 and a small ε₂."]}, "run_times": {"this_property": ["r²SCAN single point with independent-particle optics (8 atoms, 9×9×9 k-mesh, 119 bands, k·p interpolation between the k-points): 23 s on 4 vCPUs (AMD EPYC 9R45)."]}}